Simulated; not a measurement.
{"formula": "Li5Mn2CrO8", "space_group": "C2/m", "property": "magnetic ground state among collinear orders", "method": {"name": "r²SCAN+U (U = 1.7 eV on Mn and 1 eV on Cr)", "program": "dft", "known_error": "On oxides and halides with a U in our tests, it told rightly whether a magnet has a net moment or is an antiferromagnet in 158 of 184, missed measured ordered moments by 0.3 μB on average, and gave an order to 10 of 11 that really have none. Its competing phases and elements may have used any of our builds. Put on one zero, their energies agreed within 0.13 meV per atom in nine of ten, but about one magnetic run in fifty ended in another state."}, "notes": ["The moments are spins alone, and a site's is that within a sphere whose radius is about 0.4 of its atom's shortest bond.", "In our tests on oxides, the gap in r²SCAN with a U missed measured ones by 0.5 eV on average, and was about as often too wide as too narrow."], "caution": "Some of these results are doubtful; see the notes after them.", "structure": {"cell": {"a": 9.899, "b": 5.702, "c": 5.789, "beta": 125.3}, "sites": [["Li", "2a", 0, 0, 0], ["Li", "2b", 0, 0.5, 0], ["Li", "2c", 0, 0, 0.5], ["Li", "4e", 0.25, 0.25, 0], ["Mn", "4f", 0.25, 0.25, 0.5], ["Cr", "2d", 0, 0.5, 0.5], ["O", "4i", 0.2498, 0, 0.7217], ["O", "4i", 0.2532, 0, 0.2758], ["O", "8j", 0.0158, 0.2573, 0.2743]], "relaxed_in": "r²SCAN+U (U = 1.7 eV on Mn and 1 eV on Cr)", "starting_structure": "a calculated one from the Alexandria database"}, "values": {"magnetic_order": "antiferromagnetic", "kind_of_order_is_decided_in_this_method": true, "net_moment_μB_per_formula_unit": 0.0, "site_moments_μB": {"Mn": [2.6, -2.6], "Cr": [2.37, -2.37]}, "list_of_orders": [{"order": "the ground state's order (spins opposed in none of the Mn–Mn pairs at 2.85 Å, half of the Cr–Mn pairs at 2.87 Å and all of the Mn–Mn pairs at 4.99 Å)", "energy_meV_per_magnetic_atom": -1.4}, {"order": "spins opposed in none of the Mn–Mn pairs at 2.85 Å, half of the Cr–Mn pairs at 2.87 Å and none of the Mn–Mn pairs at 4.99 Å", "energy_meV_per_magnetic_atom": -1.2}, {"order": "spins opposed in none of the Mn–Mn pairs at 2.85 Å, none of the Cr–Mn pairs at 2.87 Å and all of the Mn–Mn pairs at 4.99 Å", "energy_meV_per_magnetic_atom": -0.1}, {"order": "parallel spins", "energy_meV_per_magnetic_atom": 0}, {"order": "Cr opposed to Mn (spins opposed in none of the Mn–Mn pairs at 2.85 Å, all of the Cr–Mn pairs at 2.87 Å and none of the Mn–Mn pairs at 4.99 Å)", "energy_meV_per_magnetic_atom": 4.5}, {"order": "spins opposed in all of the Mn–Mn pairs at 2.85 Å, half of the Cr–Mn pairs at 2.87 Å and none of the Mn–Mn pairs at 4.99 Å", "energy_meV_per_magnetic_atom": 4.9}]}, "ground_state": {"method": "r²SCAN+U", "program": "dft", "energy_above_hull_meV_per_atom": 49}, "notes_on_the_results": {"notes": ["By their coarse meshes of k-points, the list's energies can be several meV off.", "Spins are opposed in half of the Cr–Mn pairs at 2.86 Å. The spins form (100) layers 2.0 Å apart, two up and two down.", "This is the lowest state found from 12 collinear starts. The list's distances and energies, per Mn or Cr atom, are from rougher runs with fewer k-points, on the structure relaxed from parallel spins. With the two compared states relaxed and with the full k-points, this state lies 4.6 meV per Mn or Cr atom below parallel spins. The list leaves out further states, from +1.1 up.", "In its magnetic order, a distortion shifts atoms by up to 0.01 Å, which is averaged out in the structure that is given."]}}